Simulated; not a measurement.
{"formula": "Zr5Sn3N", "space_group": "P6_3/mcm", "property": "plasma frequency and Fermi velocity", "method": {"name": "r²SCAN", "program": "The DFT code and BoltzTraP2 26.3.1", "known_error": "In our tests on 28 metals, its plasma frequencies missed the measured ones by 13% in the median and were mostly too high, most of all in the magnets Fe and FeSn, at 1.7 and 2.6 times the measured."}, "notes": ["BoltzTraP2 interpolated the bands from 360 irreducible k-points. The sums over the Fermi surface are at 300 K, without spin–orbit coupling. The plasma frequency is Drude's, unscreened. All electrons are taken to have one mean free path λ, which isn't calculated. Correlations that make electrons heavier are left out."], "values": {"plasma_frequency_eV": 2.46, "rms_fermi_velocity_1e5_m_per_s": 3.03, "resistivity_times_mean_free_path_1e-16_ohm_m2": 26.6, "lowest_plasma_frequency_eV": 2.11, "highest_plasma_frequency_eV": 3.04, "resistivity_times_mean_free_path_along_best_axis_1e-16_ohm_m2": 18.8, "resistivity_times_mean_free_path_along_worst_axis_1e-16_ohm_m2": 33.5}, "structure": {"cell": {"a": 8.451, "c": 5.781}, "sites": [["Zr", "4d", "1/3", "2/3", 0], ["Zr", "6g", 0.2205, 0, 0.25], ["Sn", "6g", 0.5946, 0, 0.25], ["N", "2b", 0, 0, 0]], "relaxed_in": "r²SCAN", "starting_structure": "a calculated one from the Materials Project"}, "ground_state": {"method": "r²SCAN", "program": "dft", "energy_above_hull_meV_per_atom": 0, "magnetic_order": "none"}, "notes_on_the_results": {"notes": ["The plasma frequency is 2.11 eV in the ab plane and 3.04 along c, with a root mean square of 2.46.", "The resistivity times λ is 33.5 × 10⁻¹⁶ Ω m² in the ab plane and 18.8 along c, with a harmonic mean of 26.6."]}, "run_times": {"this_property": ["r²SCAN single point with band energies, 7 runs (18 atoms, 175 k-points): from 12 s (bands at 35 k-points) to 36 s (bands at 320 k-points) on 16 vCPUs (AMD EPYC), summing to 2.9 min.", "BoltzTraP2, band interpolation and Boltzmann transport, 4 runs (18 atoms, 9 bands): from 4 s (35 irreducible k-points) to 5 s (360 irreducible k-points) on 4 vCPUs (Intel Xeon), summing to 19 s.", "Together these used 48 vCPU-minutes."]}}